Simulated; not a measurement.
{"formula": "Sr2NiIrO6", "space_group": "P1", "property": "refractive index and optical absorption", "method": {"name": "r²SCAN+U by independent particles, moved to HSE06's gap, without excitons, local fields, phonons or spin–orbit coupling", "program": "dft", "known_error": "We have no test on magnets, and in our tests on 54 other crystals with direct gaps over 1.2 eV, it missed the refractive index measured below the gap by 3% on average."}, "notes": ["Spin–orbit coupling, which is left out, may change the gap and this spectrum.", "The onsets share the error of HSE06's gap. In our tests on 44 magnetic insulators of 3d metals, HSE06 missed the measured gap, mostly an edge of absorption, by 0.7 eV on average, and was usually too wide.", "The remaining notes are on the crystal's structure and ground state.", "The crystal's structure is within 0.1 Å of space group C2/m.", "With spin–orbit coupling a gap in r²SCAN+U is usually too narrow, so it needn't be nearer the real one than the gap without.", "The magnetic orders were compared without spin–orbit coupling, which is strong on Ir, and can change which is lowest.", "r²SCAN+U can choose the wrong magnetic order, or give one to a crystal that really has none."], "caution": "Some of these results are doubtful; see the notes after them.", "structure": {"cell": {"a": 5.537, "b": 5.543, "c": 5.554, "alpha": 60.86, "beta": 60.31, "gamma": 60.15}, "sites": [["Sr", "1a", 0, 0, 0], ["Sr", "1a", 0.4992, 0.506, 0.4954], ["Ni", "1a", 0.7492, 0.7511, 0.7495], ["Ir", "1a", 0.2497, 0.2521, 0.2484], ["O", "1a", 0.0096, 0.4417, 0.5451], ["O", "1a", 0.0411, 0.9766, 0.4595], ["O", "1a", 0.464, 0.5241, 0.0306], ["O", "1a", 0.4888, 0.0704, 0.9456], ["O", "1a", 0.5244, 0.9859, 0.4587], ["O", "1a", 0.9676, 0.5239, 0.0448]], "relaxed_in": "r²SCAN+U (U = 2.4 eV on Ni)", "starting_structure": "a calculated one from the Materials Project"}, "values": {"refractive_index_at_long_wavelengths": 2.52, "electronic_permittivity": 6.37, "refractive_index_at_589_nm": 3.07, "refractive_index_at_589_nm_by_polarisation": {"at 51° from b": 2.95, "at 56° from c": 3.0, "at 26° from a": 3.26}, "birefringence_at_long_wavelengths": 0.066, "birefringence_at_589_nm": 0.314, "abbe_number": null, "onset_of_direct_absorption_at_1_per_μm_eV": 2.01, "onset_above_band_gap_eV": 0.04, "onset_of_direct_absorption_at_10_per_μm_eV": 2.39, "direct_absorption_at_589_nm_per_μm": 3.1, "efficiency_of_an_ideal_solar_cell_0.5_μm_thick_by_direct_absorption_percent": 21.9}, "ground_state": {"method": "r²SCAN+U", "program": "dft", "energy_above_hull_meV_per_atom": 0, "magnetic_order": "antiferromagnetic"}, "notes_on_the_results": {"notes": ["Every transition is moved up by 1.15 eV, which makes the least direct gap 1.99 eV, as in HSE06. That is also its band gap, to within 0.02 eV.", "The transition across r²SCAN+U's least direct gap is weak: its Kane energy 2|p|²/m is 0.03 eV, as a mean over polarisations. No transition at that point up to 3.0 eV higher has a mean Kane energy of 1 eV.", "Some polarisation reaches 1 per μm at 1.99 eV, and at 2.12 eV all of them do, a spread of 0.13 eV.", "Up to 9 eV, the mean ε₂, smoothed, has peaks of 6.8 at 2.5 eV, 9.8 at 3.5 eV and 3.8 at 5.4 eV.", "Light of 589 nm lies above the direct gap, so the index there is the real part of a complex one, which we haven't tested and which can change fast with the wavelength. The mean index doesn't rise from 656 nm to 486, where it is 2.87 and 1.73, so it has no Abbe number.", "Sunlight (AM1.5G) offers 15.2 mA/cm² above the band gap of 1.97 eV, of which a film 500 nm thick on a mirror, with no reflection at its front, absorbs 14.2. With only the radiative loss of a perfect absorber with that gap, a film's efficiency would be 21.9%. That is as uncertain as the absorption near the edge.", "The shift exceeds the gap that it corrects, so the strength of the absorption near the edge is uncertain. Where that absorption is strong, the index is uncertain too, even at long wavelengths. In a magnet one shift for all transitions is crude, and those within an ion's own shell, which colour many such crystals, are missing. If p, d or f levels of Ir form a band edge, spin–orbit coupling mixes them, which can brighten a weak or forbidden transition, though not one that parity forbids, and can shrink the spread between polarisations.", "HSE06 can hold up moments and open a false gap in a compound of a 4d or 5d metal that is really a metal, as many ruthenates and molybdates are.", "The remaining notes are on the crystal's structure and ground state.", "The crystal's relaxation began in space group I4/m with 10 atoms in the primitive cell, and didn't keep that symmetry.", "The crystal has moments on Ir, which has no U, and in our tests on such compounds the gap in r²SCAN+U was typically a third of HSE06's."]}, "run_times": {"this_property": ["HSE06 single point with band energies (20 atoms, 32 k-points, bands at 1 k-point, spin-polarised): 4.2 min on 16 vCPUs (AMD EPYC).", "r²SCAN+U single point with independent-particle optics, 2 runs (20 atoms, 256 k-points, spin-polarised): 6.6 min (1 k-point for the optics, 66 empty bands) and 35 min (95 empty bands) on 16 vCPUs.", "Together these used 12 vCPU-hours."]}}